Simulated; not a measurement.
{"formula": "Li2SrSbH", "space_group": "Cmcm", "property": "spin–orbit splittings at the band edges", "method": {"name": "r²SCAN with spin–orbit coupling", "program": "dft", "known_error": "In our tests on 11 semiconductors with no atom heavier than tellurium, r²SCAN's split-off energies were typically 5% under the measured ones (in Carrier and Wei, arXiv:cond-mat/0403409), while its gaps are usually too narrow, and its spin splittings have had only one test against measurement (Sakano et al., arXiv:1205.3005)."}, "notes": ["The bands, and so the gap, were made self-consistent with spin–orbit coupling, with no atom moved.", "The crystal has an inversion, which with time reversal keeps every level twofold, so no band's spins are split.", "Coordinates of k are in the reciprocal axes of the conventional cell.", "The remaining notes are on the crystal's structure and ground state.", "The gap in r²SCAN is typically 20 to 30% too narrow, by our tests.", "With spin–orbit coupling a gap in r²SCAN is usually too narrow, so it needn't be nearer the real one than the gap without."], "structure": {"cell": {"a": 4.578, "b": 11.621, "c": 7.536}, "sites": [["Li", "8f", 0, 0.1547, 0.0603], ["Sr", "4c", 0, 0.426, 0.25], ["Sb", "4c", 0, 0.7086, 0.25], ["H", "4a", 0, 0, 0]], "relaxed_in": "r²SCAN", "starting_structure": "a calculated one from the Alexandria database"}, "values": {"r²SCAN_gap_without_the_coupling_eV": 1.45, "r²SCAN_gap_with_the_coupling_eV": 1.33, "valence_top_at": "zone-boundary point k = (0, 1, 0)", "conduction_bottom_at": "near k = (0.31, 0, 0.44)", "valence_spin_splitting_meV": 0, "valence_spin_splitting_coefficient_α_eV_Å": 0, "conduction_spin_splitting_meV": 0, "conduction_spin_splitting_coefficient_α_eV_Å": 0}, "ground_state": {"method": "r²SCAN", "program": "dft", "energy_above_hull_meV_per_atom": 70, "magnetic_order": "none"}, "notes_on_the_results": {"notes": ["Without the coupling, the valence edge at the zone-boundary point k = (0, 1, 0) has three levels within 933 meV. With it, the second pair of levels there lies 387 meV lower than the first, and the third 1.13 eV lower. The closest fit to one threefold level has a split-off energy of 522 meV. That doesn't count as a value, since levels so far apart may be unrelated, and fit by chance.", "Without the coupling, the conduction edge isn't a threefold level that lies clear of the other bands, so it gets no split-off energy."]}, "run_times": {"this_property": ["r²SCAN+SOC single point with band energies (10 atoms, 48 k-points, with a search for the band edges over many further k-points): 7 s on 16 vCPUs (Intel Xeon)."]}}